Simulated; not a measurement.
{"formula": "CaNi6In6", "space_group": "Immm", "property": "Bader charges", "method": {"name": "r²SCAN, with Bader's analysis of the density", "program": "our DFT code", "known_error": "In our tests on over 100 crystals, our DFT code's and VASP's mean charges of an element differed by 0.01 e in the median, and by about 0.3 e at most, in perchlorates, where our DFT code's match a calculation with all the electrons."}, "notes": ["Sites are numbered by element in the order of the structure's list, and are given only where an element's atoms differ by 0.05 e or more.", "A Bader charge is not an oxidation state: in a salt it's usually smaller, and in an alloy it also counts how the atoms share the space.", "Our own script averages the atoms' charges, and gives any maximum of the density on a bond between two like atoms of a non-metal or metalloid to those atoms.", "Electrons between the atoms, as in an electride, count as an atom's unless the density has a maximum there."], "caution": "The crystal's structure or ground state is in some doubt; see the notes after the results.", "values": {"mean_charges_e": {"Ca": 1.31, "Ni": -0.38, "In": 0.16}, "charges_of_unlike_sites_e": {"In1": 0.17, "In2": 0.21, "In3": 0.1}, "mean_basin_volumes_Å3": {"Ca": 12.8, "Ni": 14.3, "In": 19.1}}, "structure": {"cell": {"a": 5.261, "b": 8.885, "c": 9.122}, "sites": [["Ca", "2a", 0, 0, 0], ["Ni", "4h", 0, 0.2596, 0.5], ["Ni", "8k", 0.25, 0.25, 0.25], ["In", "4g", 0, 0.3286, 0], ["In", "4i", 0, 0, 0.3408], ["In", "4j", 0.5, 0, 0.1774]], "relaxed_in": "r²SCAN", "starting_structure": "a calculated one from the Alexandria database"}, "ground_state": {"method": "r²SCAN", "program": "our DFT code", "energy_above_hull_meV_per_atom": 45, "magnetic_order": "ferromagnetic", "kind_of_order_is_decided_in_this_method": false}, "notes_on_the_results": {"notes": ["The remaining notes are on the crystal's structure and ground state.", "The magnetic order is undecided, since the lowest states are too close to rank with confidence. DFT often gives a metal weak moments that the real one lacks, so this one's may not be real."]}, "run_times": {"this_property": ["Our DFT code, r²SCAN single point with Bader charges (13 atoms, 500 k-points, spin-polarised): 79 s on 16 vCPUs (AMD EPYC)."]}}